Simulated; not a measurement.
{"formula": "Ag2ThBr6", "space_group": "Pnnm", "property": "electric field gradients and quadrupole couplings", "method": {"name": "r²SCAN+rVV10", "program": "dft", "known_error": "In our tests on 74 crystals, 83 quadrupole couplings of various elements lay typically 10% from the measured ones, and within 25% four times in five, though small ones can be far off."}, "notes": ["The gradients are for atoms at rest. Vzz is the tensor's principal value of largest size. A coupling is the size of eQVzz/h, for the isotope's tabulated quadrupole moment Q (Stone, IAEA, INDC(NDS)-0833, 2021). A site's number counts its element's sites in the structure's order.", "Spin–orbit coupling is left out, which can move the gradients at and beside Th. In our tests it moved some heavy elements' by next to nothing, and Bi's in Bi₂Se₃ by over half.", "We haven't compared a gradient at Th with measurement, so the known error doesn't cover it.", "The remaining notes are on the crystal's structure and ground state.", "r²SCAN+rVV10 puts Cu's and Ag's filled d levels too high, so such a compound's gap is typically 1 to 2 eV too narrow, and can close."], "caution": "Some of these results are doubtful; see the notes after them.", "structure": {"cell": {"a": 6.514, "b": 6.944, "c": 12.101}, "sites": [["Ag", "4e", 0, 0, 0.1614], ["Th", "2c", 0, 0.5, 0], ["Br", "4g", 0.2634, 0.1715, 0], ["Br", "8h", 0.247, 0.1705, 0.3347]], "relaxed_in": "r²SCAN+rVV10", "starting_structure": "a calculated one from the Alexandria database"}, "values": {"sites": {"Ag": {"Vzz_1e21_V_per_m2": -1.42, "asymmetry": 0.62}, "Th": {"Vzz_1e21_V_per_m2": 4.86, "asymmetry": 0.99, "isotope": "229Th", "quadrupole_coupling_size_MHz": 366, "highest_NQR_line_MHz": 96.9}, "Br1": {"Vzz_1e21_V_per_m2": 1.6, "asymmetry": 0.7, "Vzz_axis": "at 45° to its shortest bond (to Ag)", "isotope": "79Br", "quadrupole_coupling_size_MHz": 12.0, "highest_NQR_line_MHz": 6.45}, "Br2": {"Vzz_1e21_V_per_m2": -12.9, "asymmetry": 0.83, "Vzz_axis": "at 84° to its shortest bond (to Ag)", "isotope": "79Br", "quadrupole_coupling_size_MHz": 96.5, "highest_NQR_line_MHz": 53.5}}}, "ground_state": {"method": "r²SCAN+rVV10", "program": "dft", "energy_above_hull_meV_per_atom": 32, "magnetic_order": "none"}, "notes_on_the_results": {"notes": ["By Löwdin's projections, Br1's p orbital along the axis of Vzz holds 1.80 electrons, and the two across it 1.78 each on average; Br2's p orbital along the axis of Vzz holds 1.87 electrons, and the two across it 1.76 each on average. These counts move charge from anions to cations, so they compare only between sites with like neighbours, and to about 0.03 electron. In our tests an imbalance of under 0.2 electron followed the gradient poorly.", "Where the asymmetry is near 1, Vzz's sign and axis say little.", "The remaining notes are on the crystal's structure and ground state.", "The crystal's relaxation moved far from the starting structure.", "The crystal's relaxation began in space group P2_1/c with 18 atoms in the primitive cell, and ended within 0.03 Å of the higher symmetry of space group Pnnm.", "The crystal's strongest bonds, judged by their lengths, formed chains before its relaxation, and now form a three-dimensional network."]}, "run_times": {"this_property": ["r²SCAN+rVV10 single point with electric field gradients (18 atoms, 72 k-points): 17 s on 16 vCPUs (Intel Xeon).", "r²SCAN+rVV10 single point (18 atoms, 72 k-points): 15 s on 16 vCPUs (Intel Xeon).", "Together these used 8.5 vCPU-minutes."]}}